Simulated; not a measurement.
{"formula": "Ge2Sb2Se5", "space_group": "P-3m1", "property": "Seebeck coefficient against doping and temperature", "of": {"carriers": "holes"}, "method": {"name": "Boltzmann equation at a constant relaxation time, on r²SCAN's bands with spin–orbit coupling and without rVV10", "program": "The DFT code and BoltzTraP2 26.3.1", "known_error": "In our tests on six undoped semimetals at 300 K, it had the wrong sign in four, and missed the measured coefficients by 9 to 177 μV/K. In later tests with the DFT code on ScAs and WSi₂, whose bands overlap by over 1 eV, it had the right signs, and missed their small coefficients by up to 7 μV/K. In our tests on 18 doped crystals with gaps under 1 eV in r²SCAN, it missed 76 measured coefficients by 24 μV/K in the median, and nine in ten by under 100. Our checks add no k-points between the lines that a note describes, so a value can occasionally be off by several times what they show, above all where many bands cross near an edge, as in a supercell."}, "notes": ["Each mass is that of one parabolic band with as many holes and the same conductivity or Seebeck coefficient. Those are of the holes alone, and count the undoped crystal's own among them.", "The values without an axis are for grains of all orientations side by side.", "While one sign of carrier conducts, the coefficient depends on how the relaxation time changes with energy, and not on its length. The second set of values has scattering in proportion to the density of states, which in doped crystals missed measurements by more, nearly always falling short, and sometimes had the wrong sign. Among undoped semimetals it had the measured sign in CoSi, NbP, NbAs, TaAs and ScAs, but on r²SCAN's bands not in Fe₂VAl.", "Doping only moves the Fermi level in the static crystal's bands, which is crude at 10²¹ per cm³. Phonon drag and polarons are left out, and whether the crystal can be so doped or so heated isn't calculated."], "caution": "Some of these results are doubtful; see the notes after them.", "structure": {"cell": {"a": 3.948, "c": 16.946}, "sites": [["Ge", "2c", 0, 0, 0.3393], ["Sb", "2d", "1/3", "2/3", 0.1129], ["Se", "1a", 0, 0, 0], ["Se", "2d", "1/3", "2/3", 0.4145], ["Se", "2d", "1/3", "2/3", 0.7929]], "relaxed_in": "r²SCAN+rVV10", "starting_structure": "a calculated one from the Alexandria database"}, "values": {"net_doping_per_cm3": [1e+18, 1e+19, 1e+20, 1e+21], "seebeck_coefficient_microvolt_per_K": {"300 K": [-2, 4, 49, 12], "600 K": [-18, -14, 17, 25], "900 K": [-28, -26, -7, 43]}, "seebeck_coefficient_with_scattering_by_density_of_states_microvolt_per_K": {"300 K": [-2, 0, 14, 12], "600 K": [2, 3, 13, 17], "900 K": [12, 13, 20, 20]}, "seebeck_coefficient_by_axis_microvolt_per_K": {"a": {"300 K": [20, 26, 62, 8], "600 K": [-3, 1, 32, 19], "900 K": [-24, -21, -1, 35]}, "c": {"300 K": [-58, -54, -2, 25], "600 K": [-60, -59, -37, 50], "900 K": [-44, -43, -30, 73]}}, "conductivity_over_relaxation_time_1e18_per_ohm_m_s": {"300 K": [9.9, 9.9, 12, 30], "600 K": [15, 15, 15, 30], "900 K": [20, 19, 19, 31]}, "conductivity_over_relaxation_time_by_axis_1e18_per_ohm_m_s": {"a": {"300 K": [11, 11, 14, 36], "600 K": [17, 17, 18, 36], "900 K": [23, 23, 23, 36]}, "c": {"300 K": [8.4, 8.1, 7.2, 18], "600 K": [11, 11, 10, 19], "900 K": [13, 13, 12, 20]}}, "undoped_seebeck_coefficient_microvolt_per_K": {"300 K": -3, "600 K": -18, "900 K": -28}, "undoped_seebeck_coefficient_with_scattering_by_density_of_states_microvolt_per_K": {"300 K": -3, "600 K": 1, "900 K": 12}, "undoped_seebeck_coefficient_by_axis_microvolt_per_K": {"a": {"300 K": 19, "600 K": -4, "900 K": -24}, "c": {"300 K": -58, "600 K": -60, "900 K": -44}}, "undoped_conductivity_over_relaxation_time_1e18_per_ohm_m_s": {"300 K": 9.9, "600 K": 15, "900 K": 20}, "undoped_conductivity_over_relaxation_time_by_axis_1e18_per_ohm_m_s": {"a": {"300 K": 11, "600 K": 17, "900 K": 23}, "c": {"300 K": 8.4, "600 K": 11, "900 K": 13}}, "undoped_carriers_of_each_sign_per_cm3": {"300 K": 4.5e+19, "600 K": 1e+20, "900 K": 1.8e+20}, "fermi_level_below_the_valence_band_top_eV": {"300 K": [0.06, 0.06, 0.1, 0.36], "600 K": [0.06, 0.06, 0.09, 0.36], "900 K": [0.07, 0.07, 0.1, 0.36]}, "conductivity_mass_in_electron_masses": {"300 K": [0.24, 0.24, 0.3, 0.94], "600 K": [0.38, 0.38, 0.42, 0.93], "900 K": [0.51, 0.52, 0.54, 0.94]}, "seebeck_mass_in_electron_masses": {"300 K": [0.67, 0.68, 0.73, 0.38], "600 K": [0.69, 0.69, 0.68, 0.43], "900 K": [0.65, 0.64, 0.63, 0.55]}, "highest_power_factor_over_relaxation_time_1e10_W_per_m_K2_s": {"300 K": 4.1, "600 K": 3.6, "900 K": 5.6}, "doping_at_that_power_factor_per_cm3": {"300 K": 2e+20, "600 K": 4e+20, "900 K": 1e+21}, "seebeck_coefficient_at_that_power_factor_microvolt_per_K": {"300 K": 52, "600 K": 42, "900 K": 43}, "overlap_of_these_bands_eV": 0.08}, "ground_state": {"method": "r²SCAN+rVV10", "program": "dft", "energy_above_hull_meV_per_atom": 65, "magnetic_order": "none"}, "notes_on_the_results": {"notes": ["The undoped crystal's own electrons and holes change the coefficient by 10 μV/K or more up to 10²⁰ per cm³ at 300 K, up to 10²⁰ at 600 K and up to 10²⁰ at 900 K, and the second set's often at heavier doping and lower temperature too. Those values, of which some even have their sign reversed, hang on the overlap, and on giving electrons and holes the same relaxation time. r²SCAN can close a real gap. HSE06 gives these bands no gap.", "The bands have an overlap of 0.08 eV, against an overlap of 0.14 eV without spin–orbit coupling. A narrow gap or an overlap can change much with the method, and these results with it.", "The sums count the calculated bands' states within 1.2 eV of the band edges, with BoltzTraP2's limit on the Fermi function's argument (fd._FD_XMAX) set to 60. For the second set, our script finds the mean squared velocity at each energy in bins of 0.005 meV, on up to eight randomly shifted k-meshes.", "BoltzTraP2 interpolated the bands from 2,762 k-points that symmetry leaves distinct, and misses further points near the edges by about 1 meV. The crystal's lattice planes lie up to 16.9 Å apart, so each k-point near a band edge was put on a line of 16 across the zone, at right angles to those planes. As a check, the sums were repeated with lines of half as many, and with a Fourier series that is smoother from one line to the next, and on a coarser mesh of the interpolated bands, each time with other random shifts. That changes the given tables of Seebeck coefficients and conductivities by 1% or less, with a coefficient's size taken as at least 86 μV/K and at most 500.", "If the real crystal has a gap, even HSE06 may leave it too narrow or closed, since the structure was relaxed without one, which can move the bonds that set it.", "The undoped values hang on the overlap, and the coefficient above all on the assumption that electrons and holes have the same relaxation time. At 600 and 900 K the two sets disagree even in its sign, so the bands alone don't settle it.", "The highest power factor is sought among the dopings of 10¹⁷ to 10²¹ per cm³ that give the coefficient the carriers' own sign, and leave the Fermi level within 0.5 eV of the overlap. At 900 K it is still rising at one of those limits. At 300, 600 and 900 K its coefficient is under 100 μV/K in size, so the carriers' own conduction of heat would leave a poor thermoelectric.", "The remaining notes are on the crystal's structure and ground state.", "Another structure of this formula, one from OQMD in space group P-3m1 too but with its atoms arranged differently, lies 22 meV per atom below the crystal.", "The ground state's bands, in r²SCAN+rVV10, touch or overlap only slightly, and that functional can close a real gap."]}, "run_times": {"this_property": ["r²SCAN single point, 2 runs (9 atoms): 7 s (72 k-points) and 10 s (225 k-points) on 4 vCPUs (AMD EPYC).", "r²SCAN single point with band energies, 2 runs (9 atoms, 144 k-points): 10 s (bands at 97 k-points) and 25 s (bands at 341 k-points) on 16 vCPUs (AMD EPYC).", "r²SCAN single point with band energies, 2 runs (9 atoms, 144 k-points): 15 s (bands at 50 k-points) and 17 s (bands at 49 k-points) on 4 vCPUs (AMD EPYC).", "r²SCAN+SOC single point with band energies, 4 runs (9 atoms, 144 k-points): from 16 s (bands at 27 k-points) to 43 s (bands at 219 k-points) on 16 vCPUs, summing to 2.1 min.", "r²SCAN+SOC single point with band energies, 10 runs (9 atoms, 144 k-points): from 81 s to 3.7 min (both of those: bands at 234 k-points) on 16 vCPUs (Intel Xeon), summing to 21 min.", "BoltzTraP2, band interpolation and Boltzmann transport, 4 runs (9 atoms, 7 bands): from 59 s (1,390 irreducible k-points) to 2.7 min (2,762 irreducible k-points) on 4 vCPUs (AMD EPYC), summing to 8.4 min.", "Together these used 6.9 vCPU-hours."]}}